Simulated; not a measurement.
{"formula": "CsAg2Hg2F7", "space_group": "I4/mmm", "property": "band gap", "method": {"name": "HSE06, without phonons or spin–orbit coupling, but for the values that name the coupling", "program": "dft", "known_error": "In our tests on 80 compounds of Cu or Ag, HSE06 missed the measured gap by 0.35 eV on average, and was usually too narrow."}, "notes": ["The change that spin–orbit coupling makes to the gap is from HSE06 made self-consistent with it.", "Coordinates of k are in the reciprocal axes of the conventional cell.", "The remaining notes are on the crystal's structure and ground state.", "r²SCAN puts Cu's and Ag's filled d levels too high, so such a compound's gap is typically 1 to 2 eV too narrow, and can close."], "structure": {"cell": {"a": 4.702, "c": 19.378}, "sites": [["Cs", "2a", 0, 0, 0], ["Ag", "4d", 0, 0.5, 0.25], ["Hg", "4e", 0, 0, 0.3848], ["F", "2b", 0, 0, 0.5], ["F", "4e", 0, 0, 0.2671], ["F", "8g", 0, 0.5, 0.1171]], "relaxed_in": "r²SCAN", "starting_structure": "a calculated one from the Alexandria database"}, "values": {"band_gap_eV": 1.39, "gap_type": "indirect", "valence_top_at": "zone-boundary point k = (0.5, 0.5, 0)", "conduction_bottom_at": "Γ", "least_direct_gap_eV": 2.38, "least_direct_gap_at": "Γ", "band_gap_with_spin_orbit_eV": 1.35, "least_direct_gap_with_spin_orbit_eV": 2.3}, "ground_state": {"method": "r²SCAN", "program": "dft", "energy_above_hull_meV_per_atom": 50, "band_gap_eV": 0.0, "band_gap_with_spin_orbit_eV": 0.0, "magnetic_order": "none"}, "notes_on_the_results": {"notes": ["The structure was relaxed as a metal's, since r²SCAN leaves it no gap.", "The remaining notes are on the crystal's structure and ground state.", "Spin–orbit coupling takes the ground state's density of states at the Fermi level from 0.03 to 0.08 per eV per atom."]}, "run_times": {"this_property": ["HSE06 single point with band energies (12 atoms, 64 k-points, bands at 3 k-points): 19 s on 16 vCPUs (Intel Xeon).", "HSE06+SOC single point (12 atoms, 64 k-points): 89 s on 16 vCPUs (Intel Xeon).", "Together these used 29 vCPU-minutes."]}}